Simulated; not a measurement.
{"formula": "YIn(AsO4)2", "space_group": "I-4m2", "property": "phonon spectrum", "method": {"name": "harmonic phonons by finite displacements in r²SCAN", "program": "The DFT code for the forces and phonopy 4.13 for the interpolation, with our own scripts for the force constants and sums", "known_error": "In our tests of r²SCAN on insulators without moments, the highest optical frequency at Γ, without any longitudinal shift, was typically 1.3% from the measured one (91 crystals) and the entropy at 298 K 1.2% (62), with nine in ten within about 6 and 4%, but one soft polar mode was 30% too low."}, "notes": ["The force constants are from frozen waves at 4 distinct wavevectors, on a superlattice that is at least 11 Å across.", "The LO–TO splitting is from Born charges and ε∞ found by perturbation theory with r²SCAN.", "The optical frequencies at Γ are without the shift of the longitudinal modes.", "The sums over the modes are given whether or not the crystal survives to each temperature, and leave out anharmonicity and thermal expansion.", "An instability between the calculated wavevectors could be missed, as could a weak one to a uniform strain.", "The Debye temperature is that of a Debye spectrum with the same mean frequency, and can lie far from the usual one, which rests on the sound waves.", "The dispersion's lines are in the reciprocal axes of the conventional cell, and run from Γ up to the wave that doubles the primitive cell. A point with * is interpolated, which is least sure for the lowest branches, and can make a real mode imaginary. At ζ = 0 the longitudinal modes have their shift for that direction.", "Wavevectors q are in the reciprocal axes of the conventional cell.", "The remaining notes are on the crystal's structure and ground state.", "The gap in r²SCAN is typically 20 to 30% too narrow, by our tests."], "values": {"has_imaginary_modes": false, "highest_frequency_cm-1": 945, "optical_frequencies_at_gamma_cm-1": [81, 126, 126, 141, 144, 144, 187, 187, 197, 213, 232, 248, 248, 289, 301, 301, 331, 331, 331, 407, 429, 429, 451, 485, 515, 776, 776, 830, 830, 831, 849, 889, 902], "highest_longitudinal_frequency_at_gamma_cm-1": 940, "frequencies_at_zone_boundary_cm-1": {"q = (0, 0, 1)": [65, 65, 109, 127, 136, 136, 167, 167, 180, 189, 189, 189, 226, 253, 258, 258, 270, 275, 275, 290, 340, 340, 435, 436, 436, 456, 481, 514, 774, 774, 838, 838, 843, 877, 896, 925], "q = (1/2, 0, 1/2)": [79, 94, 106, 121, 122, 135, 145, 158, 192, 197, 203, 212, 231, 241, 243, 246, 264, 281, 285, 305, 353, 365, 394, 418, 431, 463, 510, 525, 778, 792, 822, 830, 846, 865, 896, 937], "q = (1/2, 1/2, 0)": [96, 109, 117, 118, 145, 156, 158, 160, 174, 178, 180, 203, 216, 228, 232, 232, 265, 287, 289, 294, 354, 387, 396, 424, 445, 466, 483, 515, 767, 810, 849, 850, 858, 888, 888, 896]}, "dispersion_cm-1": {"(ζ, 0, 0)": {"ζ = 0": [0, 0, 0, 81, 126, 126, 141, 144, 149, 187, 197, 212, 213, 232, 248, 264, 289, 301, 304, 331, 331, 382, 407, 429, 432, 451, 485, 515, 776, 824, 830, 831, 849, 889, 891, 902], "ζ = 1/2*": [43, 77, 121, 121, 131, 142, 148, 165, 168, 178, 194, 204, 224, 229, 231, 248, 267, 292, 294, 302, 340, 370, 418, 433, 434, 465, 482, 516, 776, 794, 835, 847, 861, 868, 896, 913], "ζ = 1": [65, 65, 109, 127, 136, 136, 167, 167, 180, 189, 189, 189, 226, 253, 258, 258, 270, 275, 275, 290, 340, 340, 435, 436, 436, 456, 481, 514, 774, 774, 838, 838, 843, 877, 896, 925]}, "(ζ, ζ, 0)": {"ζ = 0": [0, 0, 0, 81, 126, 126, 141, 144, 149, 187, 197, 212, 213, 232, 248, 264, 289, 301, 304, 331, 331, 382, 407, 429, 432, 451, 485, 515, 776, 824, 830, 831, 849, 889, 891, 902], "ζ = 1/4*": [57, 70, 88, 105, 128, 136, 148, 155, 160, 185, 194, 203, 223, 227, 237, 247, 289, 289, 292, 316, 343, 387, 404, 423, 432, 472, 477, 515, 772, 814, 835, 849, 851, 888, 890, 900], "ζ = 1/2": [96, 109, 117, 118, 145, 156, 158, 160, 174, 178, 180, 203, 216, 228, 232, 232, 265, 287, 289, 294, 354, 387, 396, 424, 445, 466, 483, 515, 767, 810, 849, 850, 858, 888, 888, 896]}, "(0, 0, ζ)": {"ζ = 0": [0, 0, 0, 81, 126, 126, 144, 144, 147, 187, 187, 197, 213, 248, 248, 255, 301, 301, 331, 331, 331, 340, 407, 429, 429, 485, 512, 528, 776, 776, 830, 830, 849, 860, 902, 940], "ζ = 1/2*": [72, 72, 100, 100, 115, 129, 129, 163, 180, 206, 206, 207, 225, 229, 259, 259, 265, 291, 291, 310, 350, 350, 415, 417, 417, 468, 517, 523, 777, 777, 829, 829, 846, 849, 898, 945], "ζ = 1": [65, 65, 109, 127, 136, 136, 167, 167, 180, 189, 189, 189, 226, 253, 258, 258, 270, 275, 275, 290, 340, 340, 435, 436, 436, 456, 481, 514, 774, 774, 838, 838, 843, 877, 896, 925]}}, "density_of_states": {"bin_width_cm-1": 50, "percent_of_modes": [0, 5, 13, 12, 12, 12, 4, 4, 8, 4, 4, 0, 0, 0, 0, 4, 8, 7, 3]}, "mean_frequency_cm-1": 391, "mean_frequency_by_element_cm-1": {"Y": 207, "In": 148, "As": 336, "O": 458}, "debye_temperature_of_the_mean_frequency_K": 749, "widest_gap_cm-1": 239, "branch_groups": [{"branches": 28, "range_cm-1": [0, 528], "kinetic_energy_percent": {"O": 61, "As": 18, "In": 11, "Y": 11}}, {"branches": 8, "range_cm-1": [767, 945], "kinetic_energy_percent": {"O": 87, "As": 13}}], "zero_point_energy_meV_per_atom": 72.7, "vibrational_free_energy_meV_per_atom": {"50 K": 72, "100 K": 71, "200 K": 62, "298 K": 45, "600 K": -40, "1000 K": -208}, "vibrational_entropy_J_per_K_mol_atoms": {"50 K": 1.1, "100 K": 4.9, "200 K": 12.9, "298 K": 19.5, "600 K": 34.0, "1000 K": 46.0}, "isochoric_heat_capacity_J_per_K_mol_atoms": {"50 K": 2.9, "100 K": 8.3, "200 K": 14.8, "298 K": 18.3, "600 K": 22.6, "1000 K": 24.0}, "isochoric_specific_heat_at_298_K_J_per_g_K": 0.457, "mean_on_site_force_constant_N_per_m": {"Y": 267, "In": 178, "As": 787, "O": 267}, "rms_displacement_along_one_axis_at_298_K_Å": {"Y": 0.065, "In": 0.072, "As": 0.065, "O": 0.095}, "rms_displacement_along_one_axis_at_0_K_Å": {"Y": 0.034, "In": 0.034, "As": 0.034, "O": 0.06}, "rms_displacement_by_axis_at_298_K_Å": {"Y": {"c": 0.059, "perpendicular to c": 0.068}, "In": {"c": 0.065, "perpendicular to c": 0.075}, "As": {"c": 0.055, "perpendicular to c": 0.07}, "O": {"c": 0.08, "perpendicular to c": 0.102}}}, "structure": {"cell": {"a": 6.975, "c": 6.228}, "sites": [["Y", "2a", 0, 0, 0], ["In", "2c", 0, 0.5, 0.25], ["As", "2b", 0, 0, 0.5], ["As", "2d", 0, 0.5, 0.75], ["O", "8i", 0.1842, 0, 0.6769], ["O", "8i", 0.3198, 0, 0.0698]], "relaxed_in": "r²SCAN", "starting_structure": "a calculated one, made by putting other elements into a structure from the Materials Project or the Crystallography Open Database and relaxing it with the learned potential PET-OMat"}, "ground_state": {"method": "r²SCAN", "program": "dft", "energy_above_hull_meV_per_atom": 27, "magnetic_order": "none"}, "notes_on_the_results": {"notes": ["The zone's boundary is listed only where a wave doubles the cell. The softest mode there has 32% of its kinetic energy on In, 27% on As, 20% on Y and 20% on O, and moves the atoms mostly perpendicular to c. In moves furthest."]}, "run_times": {"this_property": ["r²SCAN single point, 17 runs (12 atoms, 128 k-points): 22 to 39 s each on 4 vCPUs (Intel Xeon), summing to 8.8 min.", "r²SCAN single point, 38 runs (24 atoms, 64 k-points): 14 to 30 s each on 16 vCPUs (Intel Xeon), summing to 12 min.", "r²SCAN DFPT permittivity and Born charges with their ground state (12 atoms, 4×4×4 k-mesh, further k-points of its own for the field's response): 41 s on 4 vCPUs (Intel Xeon).", "phonopy, phonon spectrum and thermal properties from given force constants (12 atoms): 2 s on 4 vCPUs (AMD EPYC).", "phonopy, phonon density of states from given force constants (12 atoms): 2 s on 4 vCPUs (AMD EPYC).", "phonopy, phonon dispersion from given force constants (12 atoms): 2 s on 4 vCPUs (AMD EPYC).", "Together these used 3.9 vCPU-hours."]}}